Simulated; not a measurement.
{"formula": "Sr3Pt2P3", "space_group": "Cmcm", "property": "relaxed structure and formation energy", "method": {"name": "r²SCAN", "program": "our DFT code", "known_error": "On compounds other than oxides and halides in our tests, it missed measured formation enthalpies by 0.06 eV per atom and volumes by 1.6% on average. Its competing phases and elements may have used any of our builds. Put on one zero, their energies agreed within 0.13 meV per atom in nine of ten, but about one magnetic run in fifty ended in another state."}, "notes": ["A learned potential took the relaxation's first steps, and DFT finished it. No distortion of lower symmetry was looked for, except any that an order of spins or orbitals brings, so the crystal may be unstable against one.", "The values with spin–orbit coupling rest on a further run, with no atom moved. All the others leave it out. In our tests on six compounds, our DFT code and VASP differed by 0.01 eV per atom on average in the coupling's effect on the formation energy.", "The hull is built from a list of measured and predicted phases of these elements, in the same method. Most of those were relaxed by a learned potential and then loosely by DFT, which in a few left the potential's cell as it was.", "In our tests the cohesive energies of 22 transition metals missed by 0.4 eV per atom on average, and a compound carries its elements' errors in proportion.", "The states at the Fermi level are averaged over about 0.1 eV.", "A label such as Sr1 counts that element's sites, in the structure's order.", "The formation energy is relative to fcc Sr (ferromagnetic in r²SCAN, unlike the real metal; the moments lower that metal by about 8 meV per Sr atom), fcc Pt and black P (measured enthalpies usually start from red P or else from white P, which lies higher).", "Our list of phases has no other structure of this formula, so none was compared."], "values": {"formation_energy_eV_per_atom": -1.187, "energy_above_hull_meV_per_atom": 72, "cohesive_energy_eV_per_atom": 4.55, "band_gap_eV": 0.0, "states_at_fermi_level_per_eV_per_atom": 0.28, "unenhanced_sommerfeld_coefficient_mJ_per_K2_per_mol_of_atoms": 0.67, "density_g_per_cm3": 6.82, "volume_Å3_per_atom": 22.72, "magnetic_order": "none", "formation_energy_with_spin_orbit_eV_per_atom": -1.171, "band_gap_with_spin_orbit_eV": 0.0, "states_at_fermi_level_with_spin_orbit_per_eV_per_atom": 0.29, "dimensions_of_bonding": 3, "is_polar": false, "nearest_neighbours_Å": {"P–P": 2.28, "Pt–P": 2.41, "Sr–P": 3.05}, "neighbours": {"Sr1": "5 P (2 at 3.05, 2 at 3.11 and 1 at 3.27 Å) and 4 Pt at 3.09 Å", "Sr2": "7 P at 3.11 to 3.37 Å and 4 Pt (1 at 3.19, 2 at 3.21 and 1 at 3.28 Å)", "Pt": "3 P (2 at 2.41 and 1 at 2.48 Å) and 2 Sr at 3.09 Å [PtP₃ trigonal plane]", "P1": "2 Pt at 2.48 Å (113° apart) and 7 Sr (2 at 3.11, 1 at 3.27 and 4 at 3.37 Å)", "P2": "1 P at 2.28 Å, 2 Pt at 2.41 Å and 6 Sr at 3.05 to 3.34 Å"}, "shortest_distances_of_other_pairs_Å": {"Sr–Sr": 3.92}, "lowest_mixture_of_other_formulas": [{"formula": "SrPtP", "space_group": "P2_13", "share_of_atoms": 0.75, "formation_energy_eV_per_atom": -1.261, "structure_is_by_analogy": true}, {"formula": "SrP", "space_group": "P-62m", "share_of_atoms": 0.25, "formation_energy_eV_per_atom": -1.251, "structure_is_from": "the Materials Project"}], "energy_above_that_mixture_meV_per_atom": 72}, "structure": {"cell": {"a": 4.217, "b": 11.125, "c": 15.496}, "sites": [["Sr", "4c", 0, 0.0467, 0.25], ["Sr", "8f", 0, 0.3438, 0.094], ["Pt", "8f", 0, 0.3712, 0.6168], ["P", "4c", 0, 0.7525, 0.25], ["P", "8f", 0, 0.0698, 0.0539]], "relaxed_in": "r²SCAN", "before_relaxation": {"source": "a calculated one from the Alexandria database", "space_group": "Cmcm", "cell": {"a": 4.235, "b": 11.183, "c": 15.588}, "sites": [["Sr", "4c", 0, 0.045, 0.25], ["Sr", "8f", 0, 0.3433, 0.0934], ["Pt", "8f", 0, 0.3711, 0.6174], ["P", "4c", 0, 0.7519, 0.25], ["P", "8f", 0, 0.0695, 0.054]]}}, "notes_on_the_results": {"notes": ["Through its 5 P, Sr1 shares faces with 2 Sr, edges with 4 Sr and 4 Pt, and corners with 14 Sr (Sr–P–Sr 85 to 137°) and 2 Pt. Through its 7 P, Sr2 shares faces with 4 Sr, edges with 7 Sr and 4 Pt, and corners with 10 Sr and 6 Pt. Through its 3 P, Pt shares edges with 6 Sr, and corners with 7 Sr and 3 Pt (Pt–P–Pt 113 to 122°).", "No moments survive from a start with parallel spins.", "Its electrons could fill whole bands, but these overlap the next by at least 1.80 eV."]}, "run_times": {"relaxation_and_ground_state": ["The learned potential PET-MAD, first guess at the structure, which DFT may not use (16 atoms): 12 s on 4 vCPUs (Intel Xeon).", "Our DFT code, r²SCAN single point, 2 runs (16 atoms): 28 s (120 k-points, light settings) and 42 s (24 k-points, spin-polarised) on 4 vCPUs (Intel Xeon).", "Our DFT code, r²SCAN single point, 2 runs (16 atoms): 18 s (120 k-points, spin-polarised, light settings) and 24 s (288 k-points) on 16 vCPUs (Intel Xeon).", "Our DFT code, r²SCAN relaxation, 2 runs (16 atoms): 30 s (288 k-points, 8 steps) and 56 s (120 k-points, 10 steps) on 16 vCPUs.", "Our DFT code, r²SCAN single point with band energies (16 atoms, 180 k-points, bands at 130 k-points): 15 s on 16 vCPUs (AMD EPYC).", "Our DFT code, r²SCAN single point with density of states (16 atoms, 54 k-points, 432-point k-mesh for the density of states): 18 s on 16 vCPUs (AMD EPYC).", "Our DFT code, r²SCAN+SOC single point with density of states (16 atoms, 54 k-points, 432-point k-mesh for the density of states): 46 s on 16 vCPUs (AMD EPYC).", "Together these used 61 vCPU-minutes."]}}